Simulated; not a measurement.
{"formula": "Ag5Zn", "space_group": "Cm", "property": "electric field gradients and quadrupole couplings", "method": {"name": "r²SCAN", "program": "dft", "known_error": "In our tests on 74 crystals, 83 quadrupole couplings of various elements lay typically 10% from the measured ones, and within 25% four times in five, though small ones can be far off."}, "notes": ["The gradients are for atoms at rest. Vzz is the tensor's principal value of largest size. A coupling is the size of eQVzz/h, for the isotope's tabulated quadrupole moment Q (Stone, IAEA, INDC(NDS)-0833, 2021). A site's number counts its element's sites in the structure's order."], "caution": "Some of these results are doubtful; see the notes after them.", "values": {"sites": {"Ag1": {"Vzz_1e21_V_per_m2": 1.49, "asymmetry": 0.96}, "Ag2": {"Vzz_1e21_V_per_m2": -0.96, "asymmetry": 0.36}, "Ag3": {"Vzz_1e21_V_per_m2": -1.38, "asymmetry": 0.95}, "Ag4": {"Vzz_1e21_V_per_m2": 1.47, "asymmetry": 0.66}, "Ag5": {"Vzz_1e21_V_per_m2": null}, "Zn": {"Vzz_1e21_V_per_m2": -0.5, "asymmetry": 0.94, "Vzz_axis": "at 40° to its shortest bond (to Ag)", "isotope": "67Zn", "quadrupole_coupling_size_MHz": 1.48, "highest_NQR_line_MHz": 0.394}}}, "structure": {"cell": {"a": 10.582, "b": 2.92, "c": 6.789, "beta": 106.67}, "sites": [["Ag", "2a", 0, 0, 0], ["Ag", "2a", 0.0418, 0, 0.6056], ["Ag", "2a", 0.3216, 0, 0.6774], ["Ag", "2a", 0.3726, 0, 0.2574], ["Ag", "2a", 0.6601, 0, 0.3361], ["Zn", "2a", 0.7103, 0, 0.935]], "relaxed_in": "r²SCAN", "starting_structure": "a calculated one from the Alexandria database"}, "ground_state": {"method": "r²SCAN", "program": "dft", "energy_above_hull_meV_per_atom": 13, "magnetic_order": "none"}, "notes_on_the_results": {"notes": ["In 10²¹ V/m², Vzz comes out as +0.34 (asymmetry 0.22) at Ag5. That isn't given as a value, since it changes much with the k-points.", "At Zn, a coarser mesh of k-points changes the gradient by 19%.", "At Ag1, Ag2, Ag3 and Ag4, a coarser mesh of k-points may change the gradient by up to a quarter, or by 0.04 × 10²¹ V/m² where it is small.", "Where the asymmetry is near 1, Vzz's sign and axis say little."]}, "run_times": {"this_property": ["r²SCAN single point with electric field gradients, 2 runs (6 atoms): 44 s (1,800 k-points) and 56 s (3,840 k-points) on 16 vCPUs (Intel Xeon)."]}}